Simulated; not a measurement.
{"formula": "C5H5NIBr", "space_group": "P-1", "property": "refractive index and optical absorption", "method": {"name": "r²SCAN+rVV10 by independent particles, moved to HSE06's gap, without excitons, local fields, phonons or spin–orbit coupling", "program": "dft", "known_error": "In our tests on three crystals of molecules or rare-gas atoms the refractive index was 6 to 9% too high, partly because their relaxed cells are denser than the measured ones."}, "notes": ["Local fields, which are strong in a molecule or a molecular ion, would lower the index most along its bonds, and can halve the birefringence. If p, d or f levels of I form a band edge, spin–orbit coupling mixes them, which can brighten a weak or forbidden transition, though not one that parity forbids, and can shrink the spread between polarisations.", "The onsets rest on HSE06's gap, which is too narrow in such crystals, and leave out excitons, which lower a real edge and so take back much of that error, or reverse it. In our two tests, that gap lay 0.3 and 0.4 eV above the measured edge of absorption.", "Coordinates of k are in the reciprocal axes of the conventional cell.", "The remaining notes are on the crystal's structure and ground state.", "In a crystal of molecules, the gap in r²SCAN+rVV10 was typically 35 to 45% narrower than by G₀W₀ in our tests.", "With spin–orbit coupling a gap in r²SCAN+rVV10 is usually too narrow, so it needn't be nearer the real one than the gap without."], "caution": "Some of these results are doubtful; see the notes after them.", "values": {"refractive_index_at_long_wavelengths": 1.9, "electronic_permittivity": 3.62, "refractive_index_at_589_nm": 1.99, "refractive_index_at_589_nm_by_polarisation": {"at 43° from a": 1.7, "at 19° from b": 2.02, "at 29° from c": 2.21}, "birefringence_at_long_wavelengths": 0.442, "birefringence_at_589_nm": 0.508, "abbe_number": 12, "onset_of_direct_absorption_at_1_per_μm_eV": 2.98, "onset_above_band_gap_eV": 0.11, "onset_of_direct_absorption_at_10_per_μm_eV": 3.28, "direct_absorption_at_589_nm_per_μm": 0, "efficiency_of_an_ideal_solar_cell_0.5_μm_thick_by_direct_absorption_percent": 4.8}, "structure": {"cell": {"a": 4.911, "b": 8.37, "c": 9.323, "alpha": 77.47, "beta": 78.81, "gamma": 89.32}, "sites": [["C", "2i", 0.0077, 0.1279, 0.2335], ["C", "2i", 0.0143, 0.439, 0.2883], ["C", "2i", 0.134, 0.5907, 0.815], ["C", "2i", 0.1314, 0.7468, 0.8444], ["C", "2i", 0.1503, 0.165, 0.336], ["H", "2i", -0.0085, 0.9953, 0.785], ["H", "2i", 0.0277, 0.5577, 0.3155], ["H", "2i", 0.2475, 0.4923, 0.8704], ["H", "2i", 0.2679, 0.076, 0.4001], ["H", "2i", 0.2645, 0.338, 0.4372], ["N", "2i", 0.1548, 0.3181, 0.3577], ["I", "2i", 0.5055, 0.2404, 0.6495], ["Br", "2i", 0.3063, 0.7844, 0.9975]], "relaxed_in": "r²SCAN+rVV10", "starting_structure": "a measured one from the Crystallography Open Database"}, "ground_state": {"method": "r²SCAN+rVV10", "program": "dft", "energy_above_hull_meV_per_atom": 246, "magnetic_order": "none"}, "notes_on_the_results": {"notes": ["Every transition is moved up by 0.70 eV, which makes the least direct gap 2.91 eV, as in HSE06. The band gap in HSE06 is 2.87 eV, and without phonons nothing is absorbed between the two.", "The transition across r²SCAN+rVV10's least direct gap, at the zone-boundary point k = (0, 0.5, 0.5), is weak: its Kane energy 2|p|²/m is 0.01 eV, as a mean over polarisations. That is summed over the 2 transitions within about 0.03 eV of the lowest. The first transition at that point whose mean Kane energy is 1 eV or more lies 2.20 eV higher.", "Some polarisation reaches 1 per μm at 2.95 eV, and at 3.15 eV all of them do, a spread of 0.21 eV. The first polarisation lies at 29° from b and the last at 40° from a, 86° apart.", "Up to 10 eV, the mean ε₂, smoothed by 0.1 eV, has 6 peaks, of which the lowest in energy and the most prominent are 1.4 at 3.5 eV, 5.0 at 5.4 eV, 3.5 at 8.0 eV and 5.0 at 9.7 eV.", "Sunlight (AM1.5G) offers 2.6 mA/cm² above the band gap of 2.87 eV, of which a film 500 nm thick on a mirror, with no reflection at its front, absorbs 2.0. With only the radiative loss of a perfect absorber with that gap, a film's efficiency would be 4.8%.", "Spin–orbit coupling, which is left out, narrows the least direct gap by 0.26 eV, and may move the onsets by as much. The Abbe number would be lower, with the edge so near to blue light.", "The remaining notes are on the crystal's structure and ground state.", "Its volume ends 5% smaller than in the measured structure from which it began. The calculation leaves out thermal and zero-point expansion."]}, "run_times": {"this_property": ["HSE06 single point with band energies (26 atoms, 30 k-points, bands at 6 k-points): 33 s on 16 vCPUs (Intel Xeon).", "r²SCAN+rVV10 single point with independent-particle optics (26 atoms, 54 k-points, 133 bands, k·p interpolation between the k-points): 28 s on 16 vCPUs (AMD EPYC).", "r²SCAN+rVV10 single point with independent-particle optics (26 atoms, 54 k-points, 1 k-point for the optics, 38 empty bands): 26 s on 16 vCPUs (Intel Xeon).", "Together these used 23 vCPU-minutes."]}}